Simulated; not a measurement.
{"material": "amorphous SiO₂/largely crystalline HfO₂ with an oxide layer of 75% Ti and 25% Eu", "family": "dipole layers between amorphous silica and largely crystalline hafnia", "design": {"dopant": "Eu", "codopant": "Ti", "share": 75}, "added_cations_1e14_per_cm2": {"Eu": 1.81, "Ti": 5.44}, "method": "Learned potentials made this structure. NEP89 quenched the two films, and PET-MAD relaxed them, and then, with every mass set to 25 u, melted the middle of the stack at 5000 K, held it at 3200 K for 4.5 ps, cooled it to 1400 K in 9 ps and then to 100 K, and relaxed it. r²SCAN in VASP at 420 eV (PAW, Γ point, dipole correction) then relaxed it for up to 12 steps, towards 0.12 eV/Å. Atoms tagged 0 stayed where the potentials put them, and those tagged 2 moved as one body. A threshold shift is the vacuum step of a blank, which is the same stack with a layer of HfO₂, less this stack's. The learned potential is poor for open 4f shells, so it melted Y in place of Eu, and only the DFT relaxation tells the two apart. There Eu is trivalent, with its 4f electrons held in the core, so their levels are left out of the gap. Our DFT code has no PAW file of Eu, Gd or Yb with 4f in the core, so VASP calculated these cells. The undoped ones are our DFT code's.", "check_against_measurements": "This method missed its check: for six elements, differences between mean shifts were 0.32 V off, where 0.25 was allowed and predicting no change gives 0.44. That supports a large change's direction, and not its size. The other quantities are unchecked. No measured shift was compared for Eu. Measured with Ti alone, in other stacks: about +0.25 V for 1 nm of its oxide (Maeng et al., Applied Physics Letters 96, 082905, 2010).", "limits": "There is no silicon channel, gate metal or fixed charge, and the layer was put at the interface by hand. The potentials have no explicit long-range electrostatics. PET-MAD's energies favour large dipoles more than r²SCAN's do, so it probably exaggerates differences between layers. The slab's free faces can set its gap. The melt's height is fixed by an assumed volume for each oxide, which the added thickness mostly repeats.", "note": "This is one small glass. Its step scatters from glass to glass by 0.6 to 1.2 V, depending on the layer, so only the mean of many is a prediction. A state's shares are of its weight inside VASP's PAW spheres, and another division would give other shares.", "zero_of_the_shifts": "The blank only adds HfO₂ to HfO₂, which should shift nothing, yet its vacuum step lies 0.26 ± 0.05 V from that of the stack with no layer, for an unknown cause. So the zero of these shifts is unsure by about that much, and those from the blank were mostly more negative than the measured ones. This layer's mean shift is negative from the blank and positive from the stack with no layer, so the calculation doesn't show which way it moves a threshold.", "threshold_shift_of_all_cells_V": {"mean": -0.197, "standard_error": 0.057, "cells": 125, "mean_from_the_stack_with_no_layer": 0.061}, "r2SCAN": {"vacuum_step_hafnia_less_silica_eV": 0.199, "slab_gap_eV": 2.124, "highest_filled_state_shares": {"Si": 0.0, "O": 0.93, "Hf": 0.07, "Ti": 0.0, "Eu": 0.0}, "lowest_empty_state_shares": {"Si": 0.0, "O": 0.08, "Hf": 0.01, "Ti": 0.9, "Eu": 0.01}, "threshold_shift_V": -1.707, "largest_force_left_eV_per_angstrom": 0.111, "dopants": {"Eu": {"effective_coordination_number": 4.38, "oxygen_bond_angstrom": 2.243, "share_of_its_oxygens_on_Si": 0.56, "share_of_its_oxygens_on_Hf": 0.44}, "Ti": {"effective_coordination_number": 4.43, "oxygen_bond_angstrom": 1.871, "share_of_its_oxygens_on_Si": 0.32, "share_of_its_oxygens_on_Hf": 0.5}}, "Si_O_Si_bridges": 41, "oxygens_on_one_Si": 14, "O_O_bonds": 0}, "structure_from_the_learned_potentials": {"cell_angstrom": [10.5, 10.5, 29.0], "elements": "Si O O O O O O Si O Si O O Si O Si Si O O O O O O O Si O Si Si Si O Si O O Si O Si O O O Si Si O O O O O O Si Si O O O O O O Si Si O O O O O Si Si O O O O Si O Si O Si O Hf Hf O Hf Hf Hf O O Hf Hf O O Hf Hf O Hf O O O O O O O Hf O Hf Hf O O O Hf O O O O O O Hf O O Hf O O O Hf O O O Hf O O O Hf O Hf O O O O O O O Hf Hf O Hf Hf O O O O Ti O Ti Eu O O Ti O O Ti O Ti O O O Eu O Ti O O O O O", "tags": "00010101010100010110011010101001110000010110100111100011001011001011111012222121222122121121212221111221221122111111122222211221112121211221211111111111111111111111111", "positions_angstrom": [[4.192, 7.309, 6.214], [10.113, 2.678, 6.89], [5.676, 0.878, 5.092], [6.902, 2.741, 11.215], [7.445, 2.252, 6.598], [1.876, 5.714, 14.829], [2.158, 2.069, 6.368], [5.542, 8.238, 11.791], [2.629, 6.923, 5.986], [3.047, 4.656, 14.452], [1.363, 6.406, 8.315], [1.925, 6.107, 10.917], [7.486, 5.762, 8.548], [6.693, 7.176, 8.435], [5.198, 10.013, 5.911], [8.895, 0.18, 9.643], [8.448, 8.192, 6.348], [7.453, 5.141, 10.016], [10.23, 7.29, 10.138], [10.499, 6.681, 5.947], [5.989, 3.708, 5.224], [3.686, 2.983, 10.55], [2.174, 8.5, 10.211], [3.377, 1.341, 7.164], [0.435, 8.448, 12.226], [1.363, 6.176, 6.687], [3.713, 8.233, 19.191], [5.959, 2.256, 5.974], [5.81, 9.472, 12.802], [1.162, 3.162, 7.05], [6.44, 9.789, 6.932], [8.109, 4.808, 12.441], [0.704, 5.983, 9.794], [10.385, 10.05, 10.053], [8.837, 1.728, 7.195], [5.156, 6.067, 5.855], [8.263, 9.516, 8.75], [6.666, 4.734, 7.594], [5.213, 7.354, 9.052], [0.115, 3.301, 11.346], [4.788, 8.552, 5.308], [9.3, 9.733, 18.023], [4.216, 6.334, 9.837], [4.737, 2.256, 7.074], [7.929, 0.246, 10.938], [1.644, 3.34, 8.606], [6.424, 5.077, 6.0], [7.956, 1.648, 11.749], [4.54, 2.425, 13.138], [3.915, 7.647, 12.06], [0.113, 3.809, 12.864], [8.926, 6.031, 7.865], [8.643, 1.626, 8.802], [3.774, 10.405, 6.58], [4.192, 3.578, 12.017], [6.972, 4.367, 11.375], [4.245, 7.67, 7.812], [7.83, 5.786, 5.5], [5.329, 8.557, 10.176], [1.404, 4.589, 6.364], [10.411, 3.686, 15.509], [0.571, 8.68, 10.634], [8.938, 6.659, 6.354], [8.978, 0.225, 6.582], [5.181, 2.606, 16.419], [2.813, 1.052, 8.662], [10.485, 4.599, 10.272], [2.425, 2.363, 9.684], [1.308, 2.282, 10.863], [3.108, 7.198, 10.671], [6.773, 7.236, 11.96], [8.029, 9.513, 7.14], [9.456, 7.578, 16.902], [9.524, 1.577, 23.481], [4.276, 9.41, 22.38], [0.777, 7.972, 23.905], [6.025, 1.575, 23.482], [6.745, 1.057, 16.795], [9.524, 6.826, 23.48], [4.138, 1.424, 19.457], [2.526, 8.294, 22.088], [7.774, 9.413, 22.384], [2.525, 6.823, 23.477], [9.388, 5.938, 14.38], [0.772, 5.531, 23.847], [0.775, 4.16, 22.379], [9.531, 5.252, 19.72], [7.77, 5.533, 23.854], [4.557, 3.068, 18.522], [9.75, 7.132, 19.623], [7.776, 2.726, 23.907], [1.271, 6.347, 17.762], [6.025, 3.046, 22.092], [0.217, 0.626, 14.938], [7.776, 7.975, 23.908], [4.274, 7.972, 23.906], [7.773, 4.163, 22.382], [3.229, 8.674, 14.893], [0.424, 8.273, 18.589], [9.885, 9.428, 15.661], [7.794, 9.899, 15.851], [2.525, 3.043, 22.087], [4.273, 2.722, 23.906], [6.171, 5.112, 16.056], [7.77, 0.284, 23.856], [9.513, 0.324, 21.896], [7.102, 7.197, 19.118], [7.709, 10.02, 20.27], [0.777, 2.722, 23.905], [2.52, 0.319, 21.895], [2.511, 5.486, 19.39], [4.349, 6.73, 19.251], [4.481, 5.14, 15.03], [0.161, 6.011, 16.137], [8.452, 1.989, 16.602], [1.167, 9.378, 16.907], [4.452, 9.248, 20.207], [0.775, 9.41, 22.379], [9.524, 8.298, 22.092], [6.02, 0.323, 21.896], [0.772, 0.281, 23.849], [4.275, 4.161, 22.379], [2.521, 5.569, 21.894], [0.497, 9.679, 20.101], [6.486, 1.876, 18.643], [6.025, 6.824, 23.481], [6.019, 5.572, 21.894], [6.08, 5.67, 19.774], [9.512, 2.278, 19.164], [5.674, 0.549, 15.039], [4.275, 0.281, 23.852], [0.844, 2.027, 17.234], [6.026, 8.297, 22.092], [2.722, 3.165, 14.999], [9.512, 5.573, 21.895], [7.556, 8.272, 17.558], [9.431, 0.357, 19.759], [9.524, 3.048, 22.092], [2.525, 1.574, 23.479], [5.785, 0.314, 19.755], [4.274, 5.53, 23.85], [2.206, 7.744, 19.535], [7.728, 4.53, 20.255], [4.374, 4.333, 20.189], [7.12, 10.125, 13.949], [6.725, 6.968, 16.286], [2.876, 9.593, 16.313], [8.826, 7.171, 12.582], [3.114, 4.54, 12.812], [2.938, 0.87, 15.657], [9.695, 2.915, 17.474], [0.403, 7.859, 14.936], [2.957, 4.148, 18.04], [1.152, 2.071, 15.525], [6.298, 9.891, 17.953], [9.096, 4.223, 14.075], [0.855, 4.561, 20.172], [8.548, 8.981, 13.757], [9.371, 2.275, 11.317], [2.02, 7.575, 13.597], [7.523, 4.095, 15.04], [4.346, 1.865, 14.915], [3.787, 8.909, 17.725], [5.958, 4.648, 18.0], [7.76, 1.248, 13.305], [5.421, 4.622, 11.755], [9.509, 4.802, 17.684]]}, "structure_after_r2SCAN": {"cell_angstrom": [10.5, 10.5, 29.0], "elements": "Si O O O O O O Si O Si O O Si O Si Si O O O O O O O Si O Si Si Si O Si O O Si O Si O O O Si Si O O O O O O Si Si O O O O O O Si Si O O O O O Si Si O O O O Si O Si O Si O Hf Hf O Hf Hf Hf O O Hf Hf O O Hf Hf O Hf O O O O O O O Hf O Hf Hf O O O Hf O O O O O O Hf O O Hf O O O Hf O O O Hf O O O Hf O Hf O O O O O O O Hf Hf O Hf Hf O O O O Ti O Ti Eu O O Ti O O Ti O Ti O O O Eu O Ti O O O O O", "tags": "00010101010100010110011010101001110000010110100111100011001011001011111012222121222122121121212221111221221122111111122222211221112121211221211111111111111111111111111", "positions_angstrom": [[4.192, 7.309, 6.214], [10.113, 2.678, 6.89], [5.676, 0.878, 5.092], [6.857, 2.766, 11.077], [7.445, 2.252, 6.598], [1.677, 5.853, 14.774], [2.158, 2.069, 6.368], [5.508, 8.344, 11.76], [2.629, 6.923, 5.986], [2.882, 4.832, 14.401], [1.363, 6.406, 8.315], [1.888, 6.214, 10.928], [7.486, 5.762, 8.548], [6.693, 7.176, 8.435], [5.198, 10.013, 5.911], [8.898, 0.2, 9.627], [8.448, 8.192, 6.348], [7.437, 5.186, 10.02], [10.235, 7.375, 10.057], [10.499, 6.681, 5.947], [5.989, 3.708, 5.224], [3.642, 3.082, 10.508], [2.184, 8.559, 10.131], [3.377, 1.341, 7.164], [0.375, 8.639, 12.109], [1.363, 6.176, 6.687], [3.478, 8.604, 19.101], [5.959, 2.256, 5.974], [5.723, 9.638, 12.7], [1.162, 3.162, 7.05], [6.44, 9.789, 6.932], [8.018, 4.775, 12.432], [0.686, 6.042, 9.792], [10.423, 10.134, 9.913], [8.837, 1.728, 7.195], [5.156, 6.067, 5.855], [8.263, 9.516, 8.75], [6.666, 4.734, 7.594], [5.213, 7.354, 9.052], [0.092, 3.371, 11.367], [4.788, 8.552, 5.308], [9.091, 10.026, 17.932], [4.2, 6.351, 9.834], [4.737, 2.256, 7.074], [7.976, 0.278, 10.95], [1.644, 3.34, 8.606], [6.424, 5.077, 6.0], [7.934, 1.731, 11.686], [4.408, 2.541, 13.065], [3.904, 7.742, 12.003], [0.048, 3.89, 12.877], [8.926, 6.031, 7.865], [8.643, 1.626, 8.802], [3.774, 10.405, 6.58], [4.095, 3.711, 11.976], [6.911, 4.378, 11.336], [4.245, 7.67, 7.812], [7.83, 5.786, 5.5], [5.334, 8.596, 10.125], [1.404, 4.589, 6.364], [10.251, 3.806, 15.449], [0.577, 8.769, 10.524], [8.938, 6.659, 6.354], [8.978, 0.225, 6.582], [4.952, 2.811, 16.341], [2.813, 1.052, 8.662], [10.487, 4.656, 10.266], [2.404, 2.378, 9.693], [1.293, 2.336, 10.886], [3.1, 7.261, 10.634], [6.724, 7.34, 11.992], [8.029, 9.513, 7.14], [9.268, 7.886, 16.741], [9.293, 2.04, 23.315], [4.045, 9.873, 22.214], [0.546, 8.434, 23.738], [5.794, 2.038, 23.315], [6.572, 1.392, 16.714], [9.293, 7.289, 23.314], [3.923, 1.774, 19.255], [2.295, 8.757, 21.921], [7.542, 9.876, 22.217], [2.294, 7.286, 23.311], [9.208, 6.033, 14.383], [0.54, 5.994, 23.68], [0.544, 4.623, 22.212], [9.315, 5.587, 19.578], [7.539, 5.996, 23.687], [4.324, 3.433, 18.372], [9.458, 7.462, 19.384], [7.545, 3.188, 23.741], [1.092, 6.693, 17.651], [5.794, 3.509, 21.925], [0.016, 0.821, 14.764], [7.545, 8.438, 23.741], [4.043, 8.435, 23.74], [7.542, 4.626, 22.215], [3.122, 8.831, 14.807], [0.196, 8.629, 18.477], [9.693, 9.627, 15.463], [7.647, 10.184, 15.757], [2.294, 3.506, 21.92], [4.042, 3.185, 23.739], [6.005, 5.496, 15.944], [7.539, 0.747, 23.689], [9.282, 0.787, 21.73], [6.797, 7.594, 18.972], [7.488, 10.415, 20.124], [0.546, 3.185, 23.739], [2.289, 0.782, 21.729], [2.304, 5.85, 19.27], [4.104, 7.1, 19.184], [4.293, 5.393, 14.962], [-0.028, 6.308, 16.08], [8.325, 2.22, 16.556], [0.942, 9.554, 16.72], [4.216, 9.66, 20.066], [0.544, 9.873, 22.213], [9.292, 8.761, 21.926], [5.789, 0.786, 21.729], [0.54, 0.744, 23.682], [4.044, 4.624, 22.212], [2.29, 6.032, 21.728], [0.272, 10.043, 19.966], [6.305, 2.245, 18.527], [5.794, 7.286, 23.314], [5.788, 6.035, 21.728], [5.84, 6.044, 19.631], [9.384, 2.637, 19.093], [5.529, 0.764, 14.966], [4.044, 0.744, 23.685], [0.693, 2.153, 17.13], [5.795, 8.76, 21.926], [2.567, 3.341, 14.928], [9.281, 6.036, 21.728], [7.388, 8.634, 17.46], [9.222, 0.713, 19.63], [9.293, 3.511, 21.926], [2.294, 2.037, 23.312], [5.572, 0.695, 19.613], [4.043, 5.993, 23.684], [1.964, 8.127, 19.411], [7.497, 4.938, 20.089], [4.158, 4.711, 20.03], [6.958, 10.35, 13.913], [6.592, 7.332, 16.131], [2.668, 9.787, 16.19], [8.821, 7.358, 12.627], [3.027, 4.702, 12.755], [2.728, 1.026, 15.478], [9.599, 3.171, 17.376], [0.182, 8.028, 14.714], [2.724, 4.494, 17.916], [0.963, 2.238, 15.396], [6.119, 10.253, 17.825], [8.913, 4.302, 14.092], [0.644, 4.961, 20.038], [8.439, 9.225, 13.708], [9.346, 2.356, 11.262], [1.946, 7.683, 13.487], [7.323, 4.32, 15.052], [4.158, 2.035, 14.843], [3.616, 9.223, 17.613], [5.716, 5.02, 17.839], [7.667, 1.444, 13.254], [5.374, 4.682, 11.713], [9.384, 5.089, 17.546]]}, "run_times": ["melt and quench of 2 cells with the learned potential PET-MAD, 64 runs (167 atoms): 2,162 to 5,588 s each on 4 vCPUs (AMD EPYC, Intel Xeon).", "r²SCAN relaxation in VASP, 128 runs (167 atoms): 905 to 18,581 s each on 16 vCPUs (AMD EPYC, Intel Xeon).", "HSE06 single point in VASP, 4 runs (167 atoms): 1,545 to 2,309 s each on 16 vCPUs (AMD EPYC)."]}